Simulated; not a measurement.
{"material": "amorphous Sc₀.₉Al₀.₁O₁.₅ on monolayer MoS₂", "family": "amorphous insulators on monolayer channels", "design": {"channel": "MoS2", "host": "Sc", "guest": "Al", "share": 0.1, "nitrogen": 0}, "what": "one periodic stack of amorphous Sc₀.₉Al₀.₁O₁.₅ and monolayer MoS₂, with two interfaces", "formula": "Al5Mo12Sc43H8O76S24", "method": "A stack is periodic, with one perfect trigonal prismatic sheet of 12 formula units between the two faces of a film of the insulator. The film was melted and quenched alone by the learned potential PET-MAD, with every mass set to 25 u, and four hydrogens on each face, which extra anions balance (two H₂O in an oxide). Restraints kept it within 21 Å, the anions apart, and each hydrogen on an anion near its face. That potential, with D3's dispersion, laid the sheet on the film and set the stack's height. Then r²SCAN+rVV10 relaxed its atoms for up to about eight steps at Γ, and r²SCAN at one other k-point lined up the sheet and the film's middle by the potentials at their atoms. The insulator's edges are medians over 6 cells of the glass alone, which PET-MAD quenched and r²SCAN relaxed. They are from PBE0 with 1/ε∞ of exact exchange, in one snapshot of PET-MAD's zero-point and 300 K vibrations. The sheet is cut from the 2H crystal, as r²SCAN+rVV10 relaxes that. Its edges are the free sheet's in HSE06, each moved as spin–orbit coupling moves r²SCAN's. The code is our DFT code, but for the crystal, the spin–orbit shifts and the glass's ε∞, which are VASP's.", "check_against_measurements": {"summary": "This method failed its check, against 20 barriers for holes by photoemission on MoS₂ and WS₂ of one or more layers. A change of insulator was 1.31 eV off (root mean square), where 0.5 was allowed and predicting no change gives 1.28. The values were 1.0 eV off, and the worst, one each of TiO₂ and ZnO, 2.5 eV. Three changes of channel on silica were 0.95 eV off, against 0.57. Six conduction edges by internal photoemission were from 0.4 eV too low to 1.4 eV too high. These figures are from before hydrogen was tethered to the anions in the melt. The channel's gap, which the barrier for electrons subtracts, is unchecked, as are the density, the permittivity and the bonds.", "properties": {}}, "caveats": ["The barriers rest on the dipoles of the film's faces, which the potential and the assumed amount of hydrogen set, and the standard errors leave that out. The potential feels no long-range field, and nothing keeps a film unpolarised. So a stack's barriers are for the film's middle, between faces whose own can differ by 2 eV. An insulator that is grown on a sheet may meet it quite differently, and its screening of the sheet's gap isn't included.", "A stack has a gap if r²SCAN gives it over 0.3 eV at its one k-point. The others are averaged in, and the mean is unsound if they are the majority.", "By our own rule, a cell is partly crystallised if its cations' strongest Bragg peak is over half a perfect crystal's. Glassy ones have 0.15 to 0.4 of it, and some lie between.", "The hybrid's gaps of these glasses can miss those of real films by about 2 eV either way. Silica's is 9.9 eV against a measured 8.9 (Afanas'ev and Stesmans, 2000).", "The quick quench leaves defects in some films, such as molecules of water, or silicon with under four anions."], "this_stack": {"electron_barrier_ev": 3.62, "hole_barrier_ev": 0.253, "r2scan_gap_at_one_k_point_ev": 1.245}, "mean_of_all_stacks": {"electron_barrier_ev": 2.825, "hole_barrier_ev": 1.046, "percent_with_a_gap": 100.0}, "partly_crystallised": false, "strongest_bragg_peak_of_the_cations": 0.315, "closest_pair_across_without_hydrogen": {"atoms": "S–O", "angstrom": 2.81}, "hydrogens_on_no_anion": 0, "quench_ps": 14.4, "structure_from_learned_potential": {"lattice_angstrom": [[11.0, 0.0, 0.0], [-5.5, 9.526, 0.0], [0.0, 0.0, 23.225]], "sites_fractional": [["Mo", 0.1763, 0.6697, 0.0709], ["S", 0.8443, 0.3364, 0.0037], ["S", 0.8414, 0.3361, 0.1377], ["Mo", 0.3431, 0.0043, 0.0697], ["S", 0.0089, 0.6719, 0.0052], ["S", 0.0065, 0.669, 0.1366], ["Mo", 0.1767, 0.1694, 0.0718], ["S", 0.842, 0.8361, 0.0039], ["S", 0.8415, 0.8354, 0.1384], ["Mo", 0.3442, 0.5028, 0.0718], ["S", 0.0094, 0.1692, 0.0054], ["S", 0.0085, 0.1687, 0.1387], ["Mo", 0.5113, 0.8361, 0.07], ["S", 0.1777, 0.5013, 0.0051], ["S", 0.1771, 0.5032, 0.1381], ["Mo", 0.5099, 0.3365, 0.0707], ["S", 0.175, 0.0039, 0.0038], ["S", 0.176, 0.0013, 0.1375], ["Mo", 0.6758, 0.6694, 0.0708], ["S", 0.3424, 0.3363, 0.0046], ["S", 0.3442, 0.3363, 0.1388], ["Mo", 0.8417, 0.0013, 0.0712], ["S", 0.5088, 0.6675, 0.0038], ["S", 0.5102, 0.6709, 0.1379], ["Mo", 0.6759, 0.1685, 0.0703], ["S", 0.342, 0.8357, 0.0035], ["S", 0.3478, 0.8408, 0.1356], ["Mo", 0.8415, 0.5026, 0.0703], ["S", 0.5101, 0.1702, 0.003], ["S", 0.5094, 0.1697, 0.137], ["Mo", 0.0081, 0.8373, 0.0709], ["S", 0.676, 0.5033, 0.0035], ["S", 0.6763, 0.5033, 0.1377], ["Mo", 0.0097, 0.3361, 0.072], ["S", 0.6775, 0.0026, 0.0035], ["S", 0.6759, 0.0025, 0.1376], ["O", 0.187, 0.7213, 0.2355], ["O", 0.2645, 0.8984, 0.5665], ["O", 0.6997, 0.2922, 0.5573], ["Sc", 0.0347, 0.3014, 0.4716], ["O", 0.2727, 0.7217, 0.7888], ["Sc", 0.2821, 0.1398, 0.7441], ["O", 0.3434, 0.1274, 0.6605], ["O", 0.4303, 0.0155, 0.3534], ["O", 0.1362, 0.1009, 0.4126], ["Sc", 0.9377, 0.062, 0.6825], ["O", 0.5413, 0.0022, 0.5529], ["O", 0.0472, 0.5454, 0.8947], ["O", 0.5668, 0.0489, 0.253], ["O", 0.3759, 0.2408, 0.3689], ["O", 0.3231, 0.762, 0.4768], ["O", 0.7992, 0.1049, 0.7682], ["Sc", 0.5552, 0.2283, 0.3719], ["O", 0.7085, 0.4537, 0.3725], ["Sc", 0.2257, 0.6814, 0.5519], ["Sc", 0.0853, 0.3829, 0.6078], ["Al", 0.6968, 0.5148, 0.3012], ["Sc", 0.5651, 0.3479, 0.5253], ["Sc", 0.6647, 0.5678, 0.429], ["O", 0.1385, 0.2493, 0.2944], ["Sc", 0.9439, 0.0374, 0.5359], ["O", 0.0475, 0.0332, 0.6196], ["O", 0.0118, 0.5999, 0.4258], ["Sc", 0.0714, 0.5912, 0.808], ["O", 0.8406, 0.7666, 0.4127], ["Sc", 0.9944, 0.1087, 0.3651], ["Sc", 0.2899, 0.2559, 0.4558], ["Sc", 0.7309, 0.8898, 0.4373], ["O", 0.109, 0.4761, 0.5259], ["O", 0.6646, 0.5944, 0.7331], ["O", 0.024, 0.3748, 0.8138], ["Al", 0.0508, 0.6596, 0.2888], ["O", 0.2459, 0.585, 0.6287], ["O", 0.1256, 0.7667, 0.6666], ["Sc", 0.2522, 0.1928, 0.5932], ["O", 0.7259, 0.2219, 0.3462], ["O", 0.6476, 0.6456, 0.3118], ["Sc", 0.0072, 0.8638, 0.7715], ["O", 0.4307, 0.6526, 0.545], ["O", 0.1242, 0.2388, 0.8758], ["Al", 0.4404, 0.8474, 0.8098], ["O", 0.2425, 0.3461, 0.6328], ["O", 0.931, 0.4431, 0.6133], ["O", 0.055, 0.5237, 0.7244], ["O", 0.7601, 0.5359, 0.4952], ["Sc", 0.698, 0.1402, 0.4889], ["O", 0.2946, 0.0764, 0.2685], ["Sc", 0.9325, 0.5748, 0.6742], ["O", 0.9941, 0.8909, 0.5232], ["Sc", 0.896, 0.4692, 0.5264], ["O", 0.9049, 0.0828, 0.4531], ["O", 0.5613, 0.6872, 0.411], ["O", 0.7402, 0.0002, 0.643], ["Sc", 0.3684, 0.3035, 0.2894], ["Sc", 0.3699, 0.9001, 0.2793], ["O", 0.8426, 0.1492, 0.8833], ["O", 0.4858, 0.3022, 0.7525], ["O", 0.6201, 0.9853, 0.4285], ["O", 0.5605, 0.8048, 0.776], ["O", 0.7875, 0.9524, 0.3475], ["O", 0.8375, 0.858, 0.7173], ["O", 0.4928, 0.813, 0.3033], ["Sc", 0.6145, 0.9745, 0.7144], ["O", 0.6517, 0.5755, 0.846], ["Sc", 0.6985, 0.746, 0.7923], ["Sc", 0.6763, 0.1243, 0.837], ["O", 0.859, 0.6887, 0.633], ["O", 0.034, 0.9667, 0.3174], ["Sc", 0.593, 0.8486, 0.5832], ["O", 0.1709, 0.8086, 0.329], ["Sc", 0.4183, 0.0018, 0.6237], ["Sc", 0.4182, 0.5298, 0.6109], ["Sc", 0.6332, 0.0108, 0.3393], ["Sc", 0.2457, 0.6969, 0.6968], ["O", 0.9473, 0.2526, 0.6741], ["Sc", 0.8498, 0.8062, 0.3266], ["Sc", 0.1845, 0.441, 0.3437], ["O", 0.7319, 0.8863, 0.5249], ["O", 0.3739, 0.4874, 0.3066], ["Sc", 0.3838, 0.5986, 0.4589], ["Sc", 0.8881, 0.402, 0.3787], ["O", 0.748, 0.32, 0.8166], ["Sc", 0.5561, 0.3044, 0.6732], ["O", 0.3163, 0.6337, 0.3774], ["Sc", 0.8897, 0.3222, 0.7468], ["O", 0.5927, 0.6996, 0.638], ["Sc", 0.2082, 0.7279, 0.4027], ["O", 0.5492, 0.1871, 0.4577], ["O", 0.1459, 0.2234, 0.5242], ["O", 0.8796, 0.6374, 0.2855], ["O", 0.8581, 0.3276, 0.4615], ["Sc", 0.217, 0.0113, 0.3592], ["Al", 0.7357, 0.7069, 0.673], ["O", 0.7602, 0.4044, 0.7082], ["O", 0.8855, 0.8958, 0.8301], ["Al", 0.4889, 0.6613, 0.3343], ["Sc", 0.6825, 0.4503, 0.784], ["Sc", 0.0075, 0.3374, 0.8956], ["Sc", 0.3716, 0.9853, 0.491], ["O", 0.2354, 0.4025, 0.4324], ["O", 0.5648, 0.3579, 0.2735], ["O", 0.9373, 0.6565, 0.7814], ["O", 0.0747, 0.1038, 0.7509], ["O", 0.1972, 0.8979, 0.4383], ["O", 0.0354, 0.6771, 0.5415], ["O", 0.0468, 0.5112, 0.3179], ["Sc", 0.9535, 0.099, 0.8222], ["Sc", 0.0505, 0.8344, 0.5953], ["O", 0.2081, 0.9645, 0.7812], ["Sc", 0.7786, 0.2128, 0.6173], ["O", 0.3595, 0.1681, 0.5249], ["O", 0.0025, 0.2975, 0.3811], ["O", 0.8982, 0.2021, 0.554], ["O", 0.6008, 0.1428, 0.667], ["O", 0.5164, 0.0164, 0.7793], ["O", 0.4824, 0.4429, 0.4726], ["O", 0.5023, 0.3912, 0.6043], ["O", 0.5093, 0.9206, 0.8785], ["Sc", 0.9854, 0.7544, 0.4671], ["O", 0.4381, 0.8548, 0.6644], ["H", 0.0853, 0.2213, 0.2592], ["H", 0.1899, 0.6579, 0.2078], ["H", 0.2032, 0.0335, 0.2506], ["H", 0.5874, 0.1448, 0.2492], ["H", 0.0448, 0.6029, 0.9256], ["H", 0.5037, 0.8754, 0.9144], ["H", 0.6771, 0.584, 0.886], ["H", 0.1567, 0.1994, 0.9049]]}, "structure_after_r2scan": {"lattice_angstrom": [[11.0, 0.0, 0.0], [-5.5, 9.526, 0.0], [0.0, 0.0, 23.225]], "sites_fractional": [["Mo", 0.1817, 0.6863, 0.0719], ["S", 0.8478, 0.3507, 0.005], ["S", 0.8469, 0.3527, 0.1399], ["Mo", 0.3487, 0.0202, 0.0717], ["S", 0.0146, 0.6874, 0.0052], ["S", 0.0126, 0.6858, 0.1379], ["Mo", 0.1821, 0.1865, 0.0728], ["S", 0.847, 0.853, 0.0045], ["S", 0.848, 0.8523, 0.1398], ["Mo", 0.3496, 0.5188, 0.0732], ["S", 0.0144, 0.1858, 0.0062], ["S", 0.0141, 0.1851, 0.1403], ["Mo", 0.5159, 0.8531, 0.0721], ["S", 0.1833, 0.5177, 0.006], ["S", 0.1821, 0.519, 0.1392], ["Mo", 0.5154, 0.3523, 0.0725], ["S", 0.1816, 0.0209, 0.0046], ["S", 0.1807, 0.0181, 0.139], ["Mo", 0.6819, 0.686, 0.0722], ["S", 0.3488, 0.3526, 0.0055], ["S", 0.3495, 0.3517, 0.1408], ["Mo", 0.847, 0.0186, 0.0724], ["S", 0.5147, 0.685, 0.0051], ["S", 0.5164, 0.6867, 0.1401], ["Mo", 0.6809, 0.1845, 0.0724], ["S", 0.3481, 0.8526, 0.0047], ["S", 0.3507, 0.855, 0.1381], ["Mo", 0.8472, 0.5188, 0.0715], ["S", 0.5156, 0.1861, 0.0046], ["S", 0.5147, 0.1856, 0.1396], ["Mo", 0.0139, 0.8535, 0.0715], ["S", 0.6807, 0.519, 0.0046], ["S", 0.6823, 0.5194, 0.1396], ["Mo", 0.0143, 0.3521, 0.0732], ["S", 0.6815, 0.0186, 0.005], ["S", 0.6816, 0.0186, 0.14], ["O", 0.1843, 0.7181, 0.2349], ["O", 0.2616, 0.8938, 0.5672], ["O", 0.6987, 0.2885, 0.5571], ["Sc", 0.0334, 0.2981, 0.4709], ["O", 0.2714, 0.716, 0.789], ["Sc", 0.2814, 0.1373, 0.7437], ["O", 0.3431, 0.1251, 0.6604], ["O", 0.4286, 0.0101, 0.3536], ["O", 0.1371, 0.1024, 0.4116], ["Sc", 0.9348, 0.0553, 0.6821], ["O", 0.5398, 0.9993, 0.5534], ["O", 0.0425, 0.5383, 0.896], ["O", 0.5592, 0.0464, 0.2499], ["O", 0.3788, 0.2381, 0.3688], ["O", 0.3216, 0.7583, 0.4772], ["O", 0.7983, 0.0996, 0.7681], ["Sc", 0.5538, 0.2207, 0.3745], ["O", 0.7034, 0.4465, 0.3698], ["Sc", 0.2228, 0.6764, 0.5521], ["Sc", 0.0843, 0.3775, 0.6074], ["Al", 0.6943, 0.512, 0.2992], ["Sc", 0.5645, 0.345, 0.5252], ["Sc", 0.661, 0.5616, 0.4269], ["O", 0.1406, 0.2461, 0.294], ["Sc", 0.943, 0.0335, 0.5351], ["O", 0.0457, 0.0281, 0.6189], ["O", 0.0093, 0.5954, 0.4238], ["Sc", 0.0693, 0.5859, 0.808], ["O", 0.8374, 0.7618, 0.4121], ["Sc", 0.9923, 0.1061, 0.3648], ["Sc", 0.2898, 0.2553, 0.456], ["Sc", 0.7297, 0.8844, 0.4367], ["O", 0.1055, 0.4714, 0.5257], ["O", 0.6622, 0.5869, 0.732], ["O", 0.0231, 0.3689, 0.8133], ["Al", 0.0488, 0.6567, 0.2893], ["O", 0.2425, 0.5797, 0.6286], ["O", 0.1221, 0.7613, 0.6669], ["Sc", 0.2503, 0.1882, 0.5932], ["O", 0.7223, 0.2161, 0.344], ["O", 0.6467, 0.6431, 0.3119], ["Sc", 0.0081, 0.8594, 0.7706], ["O", 0.4278, 0.6489, 0.5452], ["O", 0.1208, 0.2327, 0.8762], ["Al", 0.4396, 0.8409, 0.8097], ["O", 0.2414, 0.3415, 0.6329], ["O", 0.9287, 0.4363, 0.6132], ["O", 0.052, 0.5191, 0.7249], ["O", 0.7605, 0.5317, 0.4926], ["Sc", 0.6977, 0.1336, 0.489], ["O", 0.2931, 0.0733, 0.2677], ["Sc", 0.9302, 0.569, 0.6727], ["O", 0.9917, 0.8859, 0.5224], ["Sc", 0.8938, 0.463, 0.5259], ["O", 0.9045, 0.0787, 0.4519], ["O", 0.5591, 0.6835, 0.4104], ["O", 0.7386, 0.9949, 0.6427], ["Sc", 0.3681, 0.3011, 0.2894], ["Sc", 0.3659, 0.8968, 0.2799], ["O", 0.8393, 0.143, 0.8843], ["O", 0.4856, 0.2969, 0.7528], ["O", 0.6197, 0.9813, 0.4271], ["O", 0.56, 0.7995, 0.7759], ["O", 0.7866, 0.9484, 0.3465], ["O", 0.8356, 0.8511, 0.717], ["O", 0.4915, 0.8097, 0.3016], ["Sc", 0.6117, 0.9684, 0.7137], ["O", 0.6535, 0.5717, 0.8462], ["Sc", 0.6991, 0.7403, 0.7911], ["Sc", 0.6752, 0.118, 0.8352], ["O", 0.8563, 0.6834, 0.6325], ["O", 0.0344, 0.9643, 0.3167], ["Sc", 0.5901, 0.8445, 0.5828], ["O", 0.1692, 0.8056, 0.3289], ["Sc", 0.4168, 0.9978, 0.6241], ["Sc", 0.4171, 0.526, 0.6108], ["Sc", 0.6315, 0.0053, 0.3386], ["Sc", 0.2436, 0.6922, 0.6969], ["O", 0.9458, 0.2469, 0.6735], ["Sc", 0.8491, 0.8034, 0.3262], ["Sc", 0.1838, 0.439, 0.3429], ["O", 0.7299, 0.8863, 0.524], ["O", 0.3732, 0.4851, 0.3062], ["Sc", 0.3817, 0.5968, 0.4586], ["Sc", 0.8854, 0.3966, 0.3771], ["O", 0.7485, 0.3152, 0.8169], ["Sc", 0.5556, 0.3005, 0.6732], ["O", 0.3148, 0.6319, 0.3765], ["Sc", 0.8884, 0.3176, 0.7455], ["O", 0.5904, 0.6963, 0.6384], ["Sc", 0.2075, 0.7262, 0.4034], ["O", 0.5472, 0.18, 0.4589], ["O", 0.1438, 0.221, 0.5241], ["O", 0.8778, 0.6348, 0.2842], ["O", 0.8548, 0.3221, 0.4602], ["Sc", 0.216, 0.0089, 0.3606], ["Al", 0.7328, 0.7006, 0.6725], ["O", 0.7597, 0.3995, 0.7086], ["O", 0.8848, 0.8906, 0.8296], ["Al", 0.4877, 0.6588, 0.3338], ["Sc", 0.6826, 0.4453, 0.7842], ["Sc", 0.0024, 0.3309, 0.8939], ["Sc", 0.3689, 0.9821, 0.4919], ["O", 0.2347, 0.401, 0.432], ["O", 0.5627, 0.363, 0.2664], ["O", 0.9354, 0.6515, 0.783], ["O", 0.0726, 0.0974, 0.7505], ["O", 0.1955, 0.8951, 0.4383], ["O", 0.0322, 0.6716, 0.5414], ["O", 0.0439, 0.5059, 0.3151], ["Sc", 0.9524, 0.0929, 0.8215], ["Sc", 0.0484, 0.8301, 0.595], ["O", 0.2086, 0.961, 0.7803], ["Sc", 0.7764, 0.2071, 0.6166], ["O", 0.358, 0.1654, 0.5248], ["O", 0.0016, 0.295, 0.3801], ["O", 0.8942, 0.1965, 0.5526], ["O", 0.5998, 0.1372, 0.6676], ["O", 0.5138, 0.0098, 0.7794], ["O", 0.4821, 0.439, 0.4721], ["O", 0.5026, 0.3888, 0.6043], ["O", 0.5092, 0.913, 0.8791], ["Sc", 0.9785, 0.7456, 0.4669], ["O", 0.4356, 0.8495, 0.6641], ["H", 0.0853, 0.2086, 0.2596], ["H", 0.1949, 0.6476, 0.2146], ["H", 0.1953, 0.0285, 0.2561], ["H", 0.5805, 0.1431, 0.2496], ["H", 0.029, 0.597, 0.9229], ["H", 0.5281, 0.8656, 0.9095], ["H", 0.6908, 0.5864, 0.8847], ["H", 0.1609, 0.1968, 0.9034]]}, "definitions": "The barrier for holes is the channel's valence edge less the insulator's, and that for electrons is the insulator's conduction edge less the channel's. By our own rule, the glass's valence edge passes over one filled level for every 20 anions, which in oxides usually puts it 0.2 to 0.7 eV under the highest, and with nitrogen can put it further. Its conduction edge passes over up to as many empty levels that are spread over fewer than ten atoms.", "run_times": ["r²SCAN and HSE06 on the channel in our DFT code, 2 runs (3 to 12 atoms): 8 to 30 s each on 16 vCPUs (AMD EPYC, Intel Xeon).", "melt, quench and vibrations of the glass with PET-MAD, 6 runs (105 atoms): 1,690 to 1,758 s each on 4 vCPUs (AMD EPYC).", "r²SCAN relaxation of the glass in our DFT code, 6 runs (105 atoms): 90 to 302 s each on 16 vCPUs (AMD EPYC, Intel Xeon).", "levels of the glass in our DFT code, once with HSE06 and twice with dielectric-dependent PBE0, 6 runs (105 atoms): 228 to 776 s each on 16 vCPUs (AMD EPYC, Intel Xeon).", "melt and quench of the film with PET-MAD, 16 runs (132 atoms): 1,525 to 1,993 s each on 4 vCPUs (AMD EPYC).", "relaxation of the sheet on the film with PET-MAD and D3, 16 runs (168 atoms): 398 to 735 s each on 4 vCPUs (AMD EPYC).", "r²SCAN+rVV10 relaxation of the stack in our DFT code, 16 runs (168 atoms): 62 to 226 s each on 16 vCPUs (AMD EPYC, Intel Xeon)."]}